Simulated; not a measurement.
{"formula": "AmZn3As3", "space_group": "P6_3/mmc", "property": "magnetic ground state among collinear orders", "method": {"name": "r²SCAN", "program": "dft", "known_error": "On compounds of Ce, Yb and the actinides in our tests, it told rightly whether a magnet has a net moment or is an antiferromagnet in 29 of 41, and gave moments to 30 of 43 that have no magnetic order."}, "notes": ["The moments are spins alone, and a site's is that within a sphere whose radius is about 0.4 of its atom's shortest bond.", "A label such as As2 counts that element's sites, in the structure's order.", "The values with spin–orbit coupling rest on a further run, with no atom moved and the spins started along c. All the others leave it out.", "Nearly all the compounds of Am from which the hull is built are copies of like elements' compounds, so a missing competing phase is likelier than usual.", "A partly filled 5f shell has several states in r²SCAN, and a calculation can end in one that is up to 0.1 eV per atom above the lowest, with another gap and another ranking of the magnetic orders. In our tests, r²SCAN's volumes for metals with moments on americium ran from 4 to 15% too large. In our tests against measurement, r²SCAN bound trivalent americium too weakly, by about 0.8 eV for each Am atom, and tetravalent by 0.4. So it can make americium divalent where it really isn't.", "The moments on americium are the spins alone, without the orbital moment. In trivalent americium, the usual kind, the orbital moment cancels the spin, so americium may really have no moment.", "DFT can miss strong correlation in the 5f bands of americium, so the real states at the Fermi level may be quite different.", "r²SCAN can give a metal moments that are too large, or that the real one lacks, and can choose the wrong order."], "caution": "Some of these results are doubtful; see the notes after them.", "structure": {"cell": {"a": 4.144, "c": 20.403}, "sites": [["Am", "2a", 0, 0, 0], ["Zn", "2c", "1/3", "2/3", 0.25], ["Zn", "4f", "1/3", "2/3", 0.6272], ["As", "2d", "1/3", "2/3", 0.75], ["As", "4f", "1/3", "2/3", 0.0861]], "relaxed_in": "r²SCAN", "starting_structure": "a guess, made by putting other elements into another crystal's structure, with its cell estimated from like compounds, by learned potentials and a fit to DFT's volumes"}, "values": {"magnetic_order": "antiferromagnetic", "kind_of_order_is_decided_in_this_method": true, "net_moment_μB_per_formula_unit": 0.0, "site_moments_μB": {"Am": [6.19, -6.19], "As2": [0.1, -0.1]}, "with_spin_orbit": {"sizes_of_spin_moments_μB": {"Am": 5.94}}, "without_it_on_the_same_k_points": {"sizes_of_spin_moments_μB": {"Am": 6.19}}, "list_of_orders": [{"order": "the ground state's order (spins opposed in none of the Am–Am pairs at 4.14 Å and all at 10.20 Å)", "energy_meV_per_magnetic_atom": -5.3}, {"order": "spins opposed in none of the Am–Am pairs at 4.14 Å and half at 10.20 Å", "energy_meV_per_magnetic_atom": -3.5}, {"order": "parallel spins", "energy_meV_per_magnetic_atom": 0}, {"order": "spins opposed in 1/3 of the Am–Am pairs at 4.14 Å and half at 10.20 Å", "energy_meV_per_magnetic_atom": 33}]}, "ground_state": {"method": "r²SCAN", "program": "dft", "energy_above_hull_meV_per_atom": 12}, "notes_on_the_results": {"notes": ["By their coarse meshes of k-points, the list's energies can be several meV off.", "Spins are parallel out to 8.29 Å, and opposed in all of the Am–Am pairs at 10.20 Å and in none at 10.96 Å. The spins form alternating (001) layers, 10.2 Å apart.", "This is the lowest state found from eight collinear starts. The list's distances and energies, per Am, are from rougher runs with fewer k-points, on the structure relaxed from parallel spins. With the full k-points, and relaxed only where that promised a gain, this state lies 6.4 meV per Am below parallel spins. Relaxing this order promised next to no gain, so its structure is the one to which the parallel start relaxed. The list leaves out further states, from +57 up.", "Spin–orbit coupling takes the ground state's density of states at the Fermi level from 0.45 to 0.36 per eV per atom."]}}